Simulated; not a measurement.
{"formula": "GaTe", "space_group": "P6_3/mmc", "property": "core-level binding energy in X-ray photoemission", "of": {"line": "Ga 2p3/2"}, "method": {"name": "HSE06 without the valence electrons' spin–orbit coupling, with a core electron taken out of one atom in a supercell of 72 atoms, and the valence electrons relaxed (ΔSCF)", "program": "dft", "known_error": "In our tests without moments, this calculation in HSE06 put 15 measured lines of elements past Ti too low by 0.4 to 2.8 eV, so only differences between one element's crystals should be set against measurements."}, "notes": ["The hole leaves the supercell charged. The DFT code adds 0.17 eV for its periodic images, with the electrons' permittivity of 6.9 to 9.2 that it gives in r²SCAN.", "Counted from the valence band's top, an energy tells as much of that top as of the atom's charge, and a spectrum that is counted from the Fermi level would lie higher.", "If the valence band's top is mainly of the p states of Te, spin–orbit coupling would raise it, and the energy with it, by tenths of an eV.", "The energies are the calculation's own, with no measured line to set their scale. In the supercell, the DFT code's search for a lower state of the electrons was off. Satellites, vibrations and surfaces are left out.", "The remaining notes are on the crystal's structure and ground state.", "Without spin–orbit coupling, a narrow gap in r²SCAN+rVV10 of a compound of Sb, Te, Hg or Tl can be too wide as well as too narrow."], "structure": {"cell": {"a": 4.068, "c": 16.986}, "sites": [["Ga", "4f", "1/3", "2/3", 0.1786], ["Te", "4f", "1/3", "2/3", 0.6044]], "relaxed_in": "r²SCAN+rVV10", "starting_structure": "a calculated one from the Materials Project"}, "values": {"binding_energy_from_the_valence_band_top_eV": 1114.41, "counted_from": "the valence band's top"}, "ground_state": {"method": "r²SCAN+rVV10", "program": "dft", "energy_above_hull_meV_per_atom": 0, "magnetic_order": "none"}, "notes_on_the_results": {"notes": ["The same calculation in plain r²SCAN gives 1119.97 eV. Part of that difference is the core's own, and alike in all of the element's crystals."]}, "run_times": {"this_property": ["HSE06 single point (8 atoms, 72 k-points): 15 s on 16 vCPUs (AMD EPYC).", "r²SCAN DFPT permittivity and Born charges with their ground state (8 atoms, 243 k-points, 243-point k-mesh for the density and further k-points of its own for the field's response): 39 s on 16 vCPUs (AMD EPYC).", "pydefect, image-charge correction: 2 s on 4 vCPUs (AMD EPYC).", "HSE06 ΔSCF core-level binding energy from a ground state and a spin-polarised core-hole run (72 atoms, 2×2×2 k-mesh): 1.8 h on 32 vCPUs (Intel Xeon).", "r²SCAN+rVV10 single point (8 atoms, 72 k-points): 5 s on 4 vCPUs (AMD EPYC).", "r²SCAN single point (8 atoms, 72 k-points): 6 s on 4 vCPUs (AMD EPYC).", "r²SCAN ΔSCF core-level binding energy from a ground state and a spin-polarised core-hole run (72 atoms, 2×2×2 k-mesh): 3.8 min on 16 vCPUs (AMD EPYC).", "Together these used 58 vCPU-hours."]}}